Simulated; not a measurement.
{"series": "Core levels after adsorption of MgCp2 on metals with adsorbed O", "what_changes": "the metal, with its usual cover of O", "about": "These values are gathered from the members' own records, and the series may have further members that aren't given here. A pair of members is compared in the methods that have both. The methods disagree on it if two put it in opposite orders, each by more than any stated margin, and it's otherwise too close to tell if one is within that margin. Signs are counted likewise. A percentage is null where the mean size is within the margin. Agreement between methods doesn't show that they're right.", "quantities": [{"quantity": "Mg 2p3/2 binding energy from the Fermi level, in eV", "methods_and_checks": ["Plane-wave PAW DFT in VASP 6.6.1, as the difference of total energies with and without a core hole, corrected on a surface for the hole's periodic images. Each functional takes the same structure, which r²SCAN+rVV10 in our DFT code relaxed, mostly from a learned potential's proposal. Each element's binding energies are tied to one measured line, so the functionals' agreement on their size shows little, and it's their changes between members that test them. The runs have a frozen core, and on our test molecules r²SCAN's 2p shifts of Al, Si, P and S were on average 6 to 7% larger than all-electron PySCF's, by up to 0.6 eV, and some metals' were off by as large a share or more. A small shift whose initial- and final-state parts nearly cancel can be off by a larger one. A member with unlike atoms of an element gives the sort that its note names. Unless the quantity names an element, that atom can be of another element from one member to the next, as the one that binds comes first. Outside metals each face has its own zero, its vacuum level, so a change of binding energy between faces includes that of their potentials, and spectra wouldn't show it as it stands. Members can differ in their site and coverage, and their own records have the known errors."], "members": [{"member": "Mo(110), with half a layer of O in threefold hollows (2×1)", "note": "2p3/2 of Mg in MgCp2, bonded to 6 C, and to 2 O of the surface; its own record has a doubt; its sort is unchecked against measurements", "r²SCAN": 50.72, "RPBE": 50.68, "PBEsol": 50.48}, {"member": "Ru(0001), with a quarter layer of O in hcp hollows (2×2)", "note": "2p3/2 of Mg in MgCp2, bonded to 6 C, and to O of the surface; its own record has a doubt; its sort is unchecked against measurements", "r²SCAN": 50.65, "RPBE": 50.63, "PBEsol": 50.45}, {"member": "Ir(111), with a quarter layer of O in fcc hollows (2×2)", "note": "2p3/2 of Mg in MgCp2, bonded to 6 C, and to O and Ir of the surface; its own record has a doubt; its sort is unchecked against measurements", "r²SCAN": 50.69, "RPBE": 50.68, "PBEsol": 50.51}], "agreement": {"margin": 0.1, "all methods": {"on_each_member's_sign": {"agree": 3, "disagree": 0}, "on_each_pair's_order": {"agree": 0, "disagree": 0, "too_close_to_tell": 3}}, "RPBE against r²SCAN": {"on_each_member's_sign": {"agree": 3, "disagree": 0}, "on_each_pair's_order": {"agree": 0, "disagree": 0, "too_close_to_tell": 3}, "mean_difference": -0.0233, "mean_absolute_difference_as_percent_of_the_mean_size": 0.0, "mean_absolute_difference_in_changes_between_members_as_percent_of_their_mean_size": null}, "PBEsol against r²SCAN": {"on_each_member's_sign": {"agree": 3, "disagree": 0}, "on_each_pair's_order": {"agree": 0, "disagree": 0, "too_close_to_tell": 3}, "mean_difference": -0.207, "mean_absolute_difference_as_percent_of_the_mean_size": 0.4, "mean_absolute_difference_in_changes_between_members_as_percent_of_their_mean_size": null}}}, {"quantity": "shift from free MgCp2's Mg bonded to 10 C, in eV", "methods_and_checks": ["Plane-wave PAW DFT in VASP 6.6.1, as the difference of total energies with and without a core hole, corrected on a surface for the hole's periodic images. Each functional takes the same structure, which r²SCAN+rVV10 in our DFT code relaxed, mostly from a learned potential's proposal. Each element's binding energies are tied to one measured line, so the functionals' agreement on their size shows little, and it's their changes between members that test them. The runs have a frozen core, and on our test molecules r²SCAN's 2p shifts of Al, Si, P and S were on average 6 to 7% larger than all-electron PySCF's, by up to 0.6 eV, and some metals' were off by as large a share or more. A small shift whose initial- and final-state parts nearly cancel can be off by a larger one. A member with unlike atoms of an element gives the sort that its note names. Unless the quantity names an element, that atom can be of another element from one member to the next, as the one that binds comes first. Outside metals each face has its own zero, its vacuum level, so a change of binding energy between faces includes that of their potentials, and spectra wouldn't show it as it stands. Members can differ in their site and coverage, and their own records have the known errors."], "members": [{"member": "Mo(110), with half a layer of O in threefold hollows (2×1)", "note": "2p3/2 of Mg in MgCp2, bonded to 6 C, and to 2 O of the surface; counted from free MgCp2's Mg bonded to 10 C; its own record has a doubt; its sort is unchecked against measurements", "r²SCAN": -0.85, "RPBE": -0.93, "PBEsol": -0.87}, {"member": "Ru(0001), with a quarter layer of O in hcp hollows (2×2)", "note": "2p3/2 of Mg in MgCp2, bonded to 6 C, and to O of the surface; counted from free MgCp2's Mg bonded to 10 C; its own record has a doubt; its sort is unchecked against measurements", "r²SCAN": -0.8, "RPBE": -0.87, "PBEsol": -0.75}, {"member": "Ir(111), with a quarter layer of O in fcc hollows (2×2)", "note": "2p3/2 of Mg in MgCp2, bonded to 6 C, and to O and Ir of the surface; counted from free MgCp2's Mg bonded to 10 C; its own record has a doubt; its sort is unchecked against measurements", "r²SCAN": -0.26, "RPBE": -0.37, "PBEsol": -0.26}], "agreement": {"margin": 0.1, "all methods": {"on_each_member's_sign": {"agree": 3, "disagree": 0}, "on_each_pair's_order": {"agree": 2, "disagree": 0, "too_close_to_tell": 1}}, "RPBE against r²SCAN": {"on_each_member's_sign": {"agree": 3, "disagree": 0}, "on_each_pair's_order": {"agree": 2, "disagree": 0, "too_close_to_tell": 1}, "mean_difference": -0.0867, "mean_absolute_difference_as_percent_of_the_mean_size": 13.6, "mean_absolute_difference_in_changes_between_members_as_percent_of_their_mean_size": 6.8}, "PBEsol against r²SCAN": {"on_each_member's_sign": {"agree": 3, "disagree": 0}, "on_each_pair's_order": {"agree": 2, "disagree": 0, "too_close_to_tell": 1}, "mean_difference": 0.01, "mean_absolute_difference_as_percent_of_the_mean_size": 3.7, "mean_absolute_difference_in_changes_between_members_as_percent_of_their_mean_size": 11.9}}}, {"quantity": "C 1s binding energy from the Fermi level, in eV", "methods_and_checks": ["Plane-wave PAW DFT in VASP 6.6.1, as the difference of total energies with and without a core hole, corrected on a surface for the hole's periodic images. Each functional takes the same structure, which r²SCAN+rVV10 in our DFT code relaxed, mostly from a learned potential's proposal. Each element's binding energies are tied to one measured line, so the functionals' agreement on their size shows little, and it's their changes between members that test them. The runs have a frozen core, and on our test molecules r²SCAN's 2p shifts of Al, Si, P and S were on average 6 to 7% larger than all-electron PySCF's, by up to 0.6 eV, and some metals' were off by as large a share or more. A small shift whose initial- and final-state parts nearly cancel can be off by a larger one. A member with unlike atoms of an element gives the sort that its note names. Unless the quantity names an element, that atom can be of another element from one member to the next, as the one that binds comes first. Outside metals each face has its own zero, its vacuum level, so a change of binding energy between faces includes that of their potentials, and spectra wouldn't show it as it stands. Members can differ in their site and coverage, and their own records have the known errors."], "members": [{"member": "Mo(110), with half a layer of O in threefold hollows (2×1)", "note": "1s of C in MgCp2, bonded to H and 2 C, and to 2 Mo of the surface; its own record has a doubt; its sort is unchecked against measurements", "r²SCAN": 284.08, "RPBE": 284.12, "PBEsol": 284.23}, {"member": "Ru(0001), with a quarter layer of O in hcp hollows (2×2)", "note": "1s of C in MgCp2, bonded to H and 2 C, and to Ru of the surface; its own record has a doubt; its sort is unchecked against measurements", "r²SCAN": 283.46, "RPBE": 283.53, "PBEsol": 283.6}, {"member": "Ir(111), with a quarter layer of O in fcc hollows (2×2)", "note": "1s of C in MgCp2, bonded to H and 2 C, and to Ir of the surface; its own record has a doubt; its sort is unchecked against measurements", "r²SCAN": 283.69, "RPBE": 283.78, "PBEsol": 283.86}], "agreement": {"margin": 0.1, "all methods": {"on_each_member's_sign": {"agree": 3, "disagree": 0}, "on_each_pair's_order": {"agree": 3, "disagree": 0}}, "RPBE against r²SCAN": {"on_each_member's_sign": {"agree": 3, "disagree": 0}, "on_each_pair's_order": {"agree": 3, "disagree": 0}, "mean_difference": 0.0667, "mean_absolute_difference_as_percent_of_the_mean_size": 0.0, "mean_absolute_difference_in_changes_between_members_as_percent_of_their_mean_size": 8.1}, "PBEsol against r²SCAN": {"on_each_member's_sign": {"agree": 3, "disagree": 0}, "on_each_pair's_order": {"agree": 3, "disagree": 0}, "mean_difference": 0.153, "mean_absolute_difference_as_percent_of_the_mean_size": 0.1, "mean_absolute_difference_in_changes_between_members_as_percent_of_their_mean_size": 4.8}}}, {"quantity": "shift from free MgCp2's C bonded to H, 2 C and Mg, in eV", "methods_and_checks": ["Plane-wave PAW DFT in VASP 6.6.1, as the difference of total energies with and without a core hole, corrected on a surface for the hole's periodic images. Each functional takes the same structure, which r²SCAN+rVV10 in our DFT code relaxed, mostly from a learned potential's proposal. Each element's binding energies are tied to one measured line, so the functionals' agreement on their size shows little, and it's their changes between members that test them. The runs have a frozen core, and on our test molecules r²SCAN's 2p shifts of Al, Si, P and S were on average 6 to 7% larger than all-electron PySCF's, by up to 0.6 eV, and some metals' were off by as large a share or more. A small shift whose initial- and final-state parts nearly cancel can be off by a larger one. A member with unlike atoms of an element gives the sort that its note names. Unless the quantity names an element, that atom can be of another element from one member to the next, as the one that binds comes first. Outside metals each face has its own zero, its vacuum level, so a change of binding energy between faces includes that of their potentials, and spectra wouldn't show it as it stands. Members can differ in their site and coverage, and their own records have the known errors."], "members": [{"member": "Mo(110), with half a layer of O in threefold hollows (2×1)", "note": "1s of C in MgCp2, bonded to H and 2 C, and to 2 Mo of the surface; counted from free MgCp2's C bonded to H, 2 C and Mg; its own record has a doubt; its sort is unchecked against measurements", "r²SCAN": -0.8, "RPBE": -0.87, "PBEsol": -0.7}, {"member": "Ru(0001), with a quarter layer of O in hcp hollows (2×2)", "note": "1s of C in MgCp2, bonded to H and 2 C, and to Ru of the surface; counted from free MgCp2's C bonded to H, 2 C and Mg; its own record has a doubt; its sort is unchecked against measurements", "r²SCAN": -1.3, "RPBE": -1.34, "PBEsol": -1.17}, {"member": "Ir(111), with a quarter layer of O in fcc hollows (2×2)", "note": "1s of C in MgCp2, bonded to H and 2 C, and to Ir of the surface; counted from free MgCp2's C bonded to H, 2 C and Mg; its own record has a doubt; its sort is unchecked against measurements", "r²SCAN": -0.57, "RPBE": -0.64, "PBEsol": -0.48}], "agreement": {"margin": 0.1, "all methods": {"on_each_member's_sign": {"agree": 3, "disagree": 0}, "on_each_pair's_order": {"agree": 3, "disagree": 0}}, "RPBE against r²SCAN": {"on_each_member's_sign": {"agree": 3, "disagree": 0}, "on_each_pair's_order": {"agree": 3, "disagree": 0}, "mean_difference": -0.06, "mean_absolute_difference_as_percent_of_the_mean_size": 6.7, "mean_absolute_difference_in_changes_between_members_as_percent_of_their_mean_size": 4.1}, "PBEsol against r²SCAN": {"on_each_member's_sign": {"agree": 3, "disagree": 0}, "on_each_pair's_order": {"agree": 3, "disagree": 0}, "mean_difference": 0.107, "mean_absolute_difference_as_percent_of_the_mean_size": 12.0, "mean_absolute_difference_in_changes_between_members_as_percent_of_their_mean_size": 5.5}}}, {"quantity": "shift from the substrate's own line, of a surface atom that the species has changed, in eV", "methods_and_checks": ["Plane-wave PAW DFT in VASP 6.6.1, as the difference of total energies with and without a core hole, corrected on a surface for the hole's periodic images. Each functional takes the same structure, which r²SCAN+rVV10 in our DFT code relaxed, mostly from a learned potential's proposal. Each element's binding energies are tied to one measured line, so the functionals' agreement on their size shows little, and it's their changes between members that test them. The runs have a frozen core, and on our test molecules r²SCAN's 2p shifts of Al, Si, P and S were on average 6 to 7% larger than all-electron PySCF's, by up to 0.6 eV, and some metals' were off by as large a share or more. A small shift whose initial- and final-state parts nearly cancel can be off by a larger one. A member with unlike atoms of an element gives the sort that its note names. Unless the quantity names an element, that atom can be of another element from one member to the next, as the one that binds comes first. Outside metals each face has its own zero, its vacuum level, so a change of binding energy between faces includes that of their potentials, and spectra wouldn't show it as it stands. Members can differ in their site and coverage, and their own records have the known errors."], "members": [{"member": "Mo(110), with half a layer of O in threefold hollows (2×1)", "note": "3d5/2 of surface Mo bonded to O and 10 Mo, and to C of the species; its own record has a doubt; its sort is unchecked against measurements", "r²SCAN": 0.25, "RPBE": 0.2, "PBEsol": 0.2}, {"member": "Ru(0001), with a quarter layer of O in hcp hollows (2×2)", "note": "3d5/2 of surface Ru bonded to 9 Ru, and to C of the species; its own record has a doubt; its sort is unchecked against measurements", "r²SCAN": -0.39, "RPBE": -0.36, "PBEsol": -0.33}, {"member": "Ir(111), with a quarter layer of O in fcc hollows (2×2)", "note": "4f7/2 of surface Ir bonded to 9 Ir, and to C of the species; its own record has a doubt; its sort is unchecked against measurements", "r²SCAN": -0.44, "RPBE": -0.43, "PBEsol": -0.41}], "agreement": {"margin": 0.1, "all methods": {"on_each_member's_sign": {"agree": 3, "disagree": 0}, "on_each_pair's_order": {"agree": 2, "disagree": 0, "too_close_to_tell": 1}}, "RPBE against r²SCAN": {"on_each_member's_sign": {"agree": 3, "disagree": 0}, "on_each_pair's_order": {"agree": 2, "disagree": 0, "too_close_to_tell": 1}, "mean_difference": -0.00333, "mean_absolute_difference_as_percent_of_the_mean_size": 8.3, "mean_absolute_difference_in_changes_between_members_as_percent_of_their_mean_size": 11.6}, "PBEsol against r²SCAN": {"on_each_member's_sign": {"agree": 3, "disagree": 0}, "on_each_pair's_order": {"agree": 2, "disagree": 0, "too_close_to_tell": 1}, "mean_difference": 0.0133, "mean_absolute_difference_as_percent_of_the_mean_size": 13.0, "mean_absolute_difference_in_changes_between_members_as_percent_of_their_mean_size": 15.9}}}]}